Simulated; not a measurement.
{"formula": "FeTi2S4", "space_group": "C2/m", "property": "phonon-limited electrical resistivity", "method": {"name": "An attempt at harmonic phonons and their coupling to each spin's electrons by linear response in PBEsol, without spin–orbit coupling", "program": "dft", "known_error": "It leaves out magnons and disorder of the spins, and in our tests it gave 0.24 to 0.79 times the measured resistivities of seven magnets that are ordered at 300 K, and Fe's current a polarisation of 21%, against 77% measured in a film (arXiv:2412.20531)."}, "notes": ["It's in PBEsol since we don't run r²SCAN's linear response on magnets.", "The remaining notes are on the crystal's structure and ground state.", "Without a U, r²SCAN can turn an insulating sulfide or selenide with moments into a metal, as r²SCAN did GaV₄S₈ in our tests, though most such metals had no gap in HSE06 either.", "r²SCAN can give a metal moments that are too large, or that the real one lacks, and can choose the wrong order.", "r²SCAN puts the magnetic metals Cr, Fe and Co too low in energy beside many of their compounds, so this crystal's energy above the hull may be too high."], "values": {"resistivity_300K_microohm_cm": null}, "structure": {"cell": {"a": 12.979, "b": 3.441, "c": 5.982, "beta": 117.46}, "sites": [["Fe", "2a", 0, 0, 0], ["Ti", "4i", 0.2554, 0, 0.2391], ["S", "4i", 0.1208, 0, 0.7928], ["S", "4i", 0.3706, 0, 0.7071]], "relaxed_in": "r²SCAN", "starting_structure": "a calculated one from the Materials Project"}, "measured": ["The measured Néel temperature of its Fe atoms is about 140 K, from the peak of the magnetisation, on a polycrystal (Baranov et al., arXiv:1205.3242, 2012)."], "ground_state": {"method": "r²SCAN", "program": "dft", "energy_above_hull_meV_per_atom": 2, "magnetic_order": "ferrimagnetic"}, "notes_on_the_results": {"notes": ["No value is given. PBEsol loses its moments, so the response would be of another state than the ground state's. Either state may be the real one."]}, "run_times": {"this_property": ["PBEsol single point, 2 runs (7 atoms): 9 s (80 k-points, spin-polarised) and 17 s (800 k-points) on 4 vCPUs (AMD EPYC).", "PBEsol single point (7 atoms, 800 k-points, spin-polarised): 12 s on 16 vCPUs (AMD EPYC).", "PBEsol relaxation, 2 runs (7 atoms, 384 k-points): 7 s (2 steps) and 22 s (spin-polarised, 9 steps) on 16 vCPUs (AMD EPYC).", "Together these used 13 vCPU-minutes."]}}